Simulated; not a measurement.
{"formula": "CuAgAl", "space_group": "I4mm", "property": "relaxed structure and formation energy", "method": {"name": "r²SCAN", "program": "dft", "known_error": "On alloys and other crystals with few anions or none in our tests, it missed measured formation enthalpies by 0.05 eV per atom and volumes by 1.5% on average. Its competing phases and elements may have used any of our builds. Put on one zero, their energies agreed within 0.13 meV per atom in nine of ten, but about one magnetic run in fifty ended in another state."}, "notes": ["The hull is built from a list of measured and predicted phases of these elements, in the same method. Most of those were relaxed by a learned potential and then loosely by DFT, which in a few left the potential's cell as it was.", "In our tests the cohesive energies of 22 transition metals missed by 0.4 eV per atom on average, and a compound carries its elements' errors in proportion.", "The states at the Fermi level are averaged over about 0.1 eV.", "The formation energy is relative to fcc Cu, fcc Ag and fcc Al.", "Our list of phases has no other structure of this formula, so none was compared."], "values": {"formation_energy_eV_per_atom": -0.089, "energy_above_hull_meV_per_atom": 74, "cohesive_energy_eV_per_atom": 3.54, "band_gap_eV": 0.0, "states_at_fermi_level_per_eV_per_atom": 0.2, "unenhanced_sommerfeld_coefficient_mJ_per_K2_per_mol_of_atoms": 0.47, "density_g_per_cm3": 7.67, "volume_Å3_per_atom": 14.31, "magnetic_order": "none", "dimensions_of_bonding": 3, "is_polar": true, "nearest_neighbours_Å": {"Cu–Al": 2.54, "Cu–Ag": 2.71}, "neighbours": {"Cu": "5 Al (4 at 2.54 and 1 at 3.15 Å), 5 Ag (4 at 2.71 and 1 at 2.83 Å) and 4 Cu at 3.12 Å", "Ag": "5 Cu (4 at 2.71 and 1 at 2.83 Å), 5 Al (4 at 2.72 and 1 at 2.81 Å) and 4 Ag at 3.12 Å", "Al": "5 Cu (4 at 2.54 and 1 at 3.15 Å), 5 Ag (4 at 2.72 and 1 at 2.81 Å) and 4 Al at 3.12 Å"}, "lowest_mixture_of_other_formulas": [{"formula": "Ag4Al", "space_group": "P2_13", "share_of_atoms": 0.417, "formation_energy_eV_per_atom": -0.062, "structure_is_by_analogy": true}, {"formula": "CuAl", "space_group": "C2/m", "share_of_atoms": 0.367, "formation_energy_eV_per_atom": -0.238, "structure_is_from": "the Materials Project"}, {"formula": "Cu9Al4", "space_group": "P-43m", "share_of_atoms": 0.217, "formation_energy_eV_per_atom": -0.23, "structure_is_from": "the Materials Project"}], "energy_above_that_mixture_meV_per_atom": 74}, "structure": {"cell": {"a": 3.125, "c": 8.796}, "sites": [["Cu", "2a", 0, 0, 0], ["Ag", "2a", 0, 0, 0.3219], ["Al", "2a", 0, 0, 0.6417]], "relaxed_in": "r²SCAN", "before_relaxation": {"source": "a calculated one from the Alexandria database", "space_group": "Imm2", "cell": {"a": 2.997, "b": 3.382, "c": 8.802}, "sites": [["Cu", "2a", 0, 0, 0], ["Ag", "2a", 0, 0, 0.3206], ["Al", "2a", 0, 0, 0.641]]}}, "notes_on_the_results": {"notes": ["DFT reaches this structure both by itself and after a learned potential has taken the relaxation's first steps. No distortion of lower symmetry was looked for, except any that an order of spins or orbitals brings, so the crystal may be unstable against one.", "The crystal's relaxation began in space group Imm2 with 3 atoms in the primitive cell, and ended within 0.03 Å of the higher symmetry of space group I4mm.", "No lower state came from starting with parallel spins."]}, "run_times": {"relaxation_and_ground_state": ["The learned potential PET-MAD, first guess at the structure, which DFT may not use (3 atoms): 11 s on 4 vCPUs (AMD EPYC).", "r²SCAN single point, 8 runs (3 atoms): from 7 s (200 k-points, spin-polarised) to 13 s (768 k-points, spin-polarised, light settings) on 4 vCPUs (AMD EPYC), summing to 80 s.", "r²SCAN relaxation, 3 runs (3 atoms): from 11 s (320 k-points, 5 steps) to 30 s (972 k-points, 12 steps) on 4 vCPUs (AMD EPYC), summing to 62 s.", "r²SCAN relaxation, 2 runs (3 atoms): 17 s (5,184 k-points, 6 steps) and 20 s (5,400 k-points, 5 steps) on 16 vCPUs (AMD EPYC).", "r²SCAN single point with band energies (3 atoms, 972 k-points, bands at 692 k-points): 14 s on 4 vCPUs (Intel Xeon).", "Together these used 21 vCPU-minutes."]}}